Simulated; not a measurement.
{"formula": "Mg2SnGeN4", "space_group": "Pmn2_1", "property": "Seebeck coefficient against doping and temperature", "of": {"carriers": "electrons"}, "method": {"name": "Boltzmann equation at a constant relaxation time, on r²SCAN's bands with spin–orbit coupling", "program": "The DFT code and BoltzTraP2 26.3.1"}, "notes": ["BoltzTraP2 interpolated the bands from 195 k-points that symmetry leaves distinct, and misses further points near the edges by about 1 meV.", "Each mass is that of one parabolic band with as many electrons and the same conductivity or Seebeck coefficient.", "The values without an axis are for grains of all orientations side by side.", "While one sign of carrier conducts, the coefficient depends on how the relaxation time changes with energy, and not on its length. The second set of values has scattering in proportion to the density of states, which in doped crystals missed measurements by more, nearly always falling short, and sometimes had the wrong sign.", "The highest power factor is sought among the dopings of 10¹⁷ to 10²¹ per cm³ that give the coefficient the carriers' own sign, and leave the Fermi level within 0.5 eV of the gap.", "Doping only moves the Fermi level in the static crystal's bands, which is crude at 10²¹ per cm³. Phonon drag and polarons are left out, and whether the crystal can be so doped or so heated isn't calculated.", "The remaining notes are on the crystal's structure and ground state.", "The gap in r²SCAN is typically 20 to 30% too narrow, by our tests."], "caution": "Some of these results are doubtful; see the notes after them.", "structure": {"cell": {"a": 6.532, "b": 5.856, "c": 5.329}, "sites": [["Mg", "4b", 0.249, 0.1658, 0], ["Sn", "2a", 0, 0.3462, 0.4962], ["Ge", "2a", 0, 0.6665, 0.9935], ["N", "2a", 0, 0.364, 0.1066], ["N", "2a", 0, 0.6693, 0.6445], ["N", "4b", 0.2337, 0.824, 0.1063]], "relaxed_in": "r²SCAN", "starting_structure": "a calculated one from the Alexandria database"}, "values": {"net_doping_per_cm3": [1e+18, 1e+19, 1e+20, 1e+21], "seebeck_coefficient_microvolt_per_K": {"300 K": [-290, -118, -31, null], "600 K": [-381, -193, -62, null], "900 K": [-436, -244, -91, null]}, "seebeck_coefficient_with_scattering_by_density_of_states_microvolt_per_K": {"300 K": [-240, -81, -13, null], "600 K": [-327, -145, -29, null], "900 K": [-379, -189, -47, null]}, "seebeck_coefficient_by_axis_microvolt_per_K": {"a": {"300 K": [-290, -119, -32, null], "600 K": [-382, -194, -63, null], "900 K": [-437, -245, -93, null]}, "b": {"300 K": [-290, -118, -31, null], "600 K": [-380, -193, -62, null], "900 K": [-436, -244, -91, null]}, "c": {"300 K": [-290, -118, -31, null], "600 K": [-380, -192, -61, null], "900 K": [-435, -243, -90, null]}}, "conductivity_over_relaxation_time_1e18_per_ohm_m_s": {"300 K": [0.13, 1.3, 11, null], "600 K": [0.13, 1.2, 10, null], "900 K": [0.12, 1.2, 10, null]}, "conductivity_over_relaxation_time_by_axis_1e18_per_ohm_m_s": {"a": {"300 K": [0.16, 1.5, 13, null], "600 K": [0.15, 1.5, 13, null], "900 K": [0.14, 1.4, 12, null]}, "b": {"300 K": [0.12, 1.1, 9.2, null], "600 K": [0.11, 1.1, 9.1, null], "900 K": [0.1, 1.0, 8.8, null]}, "c": {"300 K": [0.13, 1.2, 9.7, null], "600 K": [0.12, 1.1, 9.5, null], "900 K": [0.11, 1.1, 9.2, null]}}, "fermi_level_above_the_conduction_band_bottom_eV": {"300 K": [-0.02, 0.07, 0.34, null], "600 K": [-0.1, 0.04, 0.33, null], "900 K": [-0.2, 0.0, 0.31, null]}, "conductivity_mass_in_electron_masses": {"300 K": [0.21, 0.22, 0.27, null], "600 K": [0.22, 0.23, 0.27, null], "900 K": [0.24, 0.24, 0.28, null]}, "seebeck_mass_in_electron_masses": {"300 K": [0.2, 0.21, 0.23, null], "600 K": [0.21, 0.21, 0.23, null], "900 K": [0.21, 0.22, 0.23, null]}, "highest_power_factor_over_relaxation_time_1e10_W_per_m_K2_s": {"300 K": 1.8, "600 K": 5.0, "900 K": 9.1}, "doping_at_that_power_factor_per_cm3": {"300 K": 8e+18, "600 K": 2e+19, "900 K": 4e+19}, "seebeck_coefficient_at_that_power_factor_microvolt_per_K": {"300 K": -133, "600 K": -134, "900 K": -136}, "gap_of_these_bands_eV": 1.95}, "ground_state": {"method": "r²SCAN", "program": "dft", "energy_above_hull_meV_per_atom": 19, "magnetic_order": "none"}, "notes_on_the_results": {"notes": ["The bands have a gap of 1.95 eV, against a gap of 1.95 eV without spin–orbit coupling.", "Within 0.3 eV of their bottom, the conduction bands have minima at Γ (one valley).", "A null Seebeck coefficient at one doping is where the Fermi level would lie over 0.5 eV beyond the gap, which wasn't calculated."], "on_the_method": {"known_error": "In our only tests with gaps over 1 eV in r²SCAN, on three oxides and TiCoSb, whose gaps reach 2.2 eV, it fell short of all 14 measured coefficients, typically by a third."}}, "run_times": {"this_property": ["r²SCAN+SOC single point with band energies, 4 runs (16 atoms, 48 k-points): from 17 s (bands at 4 k-points) to 59 s (bands at 109 k-points) on 16 vCPUs (AMD EPYC), summing to 2.5 min.", "BoltzTraP2, band interpolation and Boltzmann transport (16 atoms, 18 bands, 195 irreducible k-points): 12 s on 4 vCPUs (AMD EPYC).", "BoltzTraP2, band interpolation and search for valleys (16 atoms, 18 bands, 195 irreducible k-points): 9 s on 4 vCPUs (AMD EPYC).", "Together these used 42 vCPU-minutes."]}}